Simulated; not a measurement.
{"formula": "Al2SeS2", "space_group": "I4_1md", "property": "Seebeck coefficient against doping and temperature", "of": {"carriers": "electrons"}, "method": {"name": "Boltzmann equation at a constant relaxation time, on HSE06's bands with spin–orbit coupling, as our own script fitted them to its levels and r²SCAN's", "program": "The DFT code and BoltzTraP2 26.3.1", "known_error": "In our only tests with gaps over 1 eV in r²SCAN, on three oxides and TiCoSb, whose gaps reach 2.2 eV, it fell short of all 14 measured coefficients, typically by a third."}, "notes": ["BoltzTraP2 interpolated the bands from 121 k-points that symmetry leaves distinct, and misses further points near the edges by about 1 meV.", "Each mass is that of one parabolic band with as many electrons and the same conductivity or Seebeck coefficient.", "The values without an axis are for grains of all orientations side by side.", "While one sign of carrier conducts, the coefficient depends on how the relaxation time changes with energy, and not on its length. The second set of values has scattering in proportion to the density of states, which in doped crystals missed measurements by more, nearly always falling short, and sometimes had the wrong sign.", "Doping only moves the Fermi level in the static crystal's bands, which is crude at 10²¹ per cm³. Phonon drag and polarons are left out, and whether the crystal can be so doped or so heated isn't calculated.", "The remaining notes are on the crystal's structure and ground state.", "The gap in r²SCAN+rVV10 is typically 20 to 30% too narrow, by our tests."], "caution": "Some of these results are doubtful; see the notes after them.", "structure": {"cell": {"a": 6.825, "c": 10.322}, "sites": [["Al", "8b", 0, 0.2252, 0], ["Se", "4a", 0, 0, 0.6149], ["S", "8b", 0, 0.253, 0.219]], "relaxed_in": "r²SCAN+rVV10", "starting_structure": "a calculated one, made by putting other elements into a structure from the Materials Project or the Crystallography Open Database and relaxing it with the learned potential PET-OMat"}, "values": {"net_doping_per_cm3": [1e+18, 1e+19, 1e+20, 1e+21], "seebeck_coefficient_microvolt_per_K": {"300 K": [-368, -181, -54, null], "600 K": [-460, -266, -104, null], "900 K": [-519, -323, -150, null]}, "seebeck_coefficient_with_scattering_by_density_of_states_microvolt_per_K": {"300 K": [-317, -138, -28, null], "600 K": [-406, -214, -59, null], "900 K": [-457, -262, -88, null]}, "seebeck_coefficient_by_axis_microvolt_per_K": {"a": {"300 K": [-368, -181, -54, null], "600 K": [-459, -265, -103, null], "900 K": [-518, -323, -149, null]}, "c": {"300 K": [-369, -182, -55, null], "600 K": [-461, -267, -105, null], "900 K": [-520, -324, -150, null]}}, "conductivity_over_relaxation_time_1e18_per_ohm_m_s": {"300 K": [0.072, 0.71, 6.3, null], "600 K": [0.068, 0.67, 6.1, null], "900 K": [0.063, 0.62, 5.7, null]}, "conductivity_over_relaxation_time_by_axis_1e18_per_ohm_m_s": {"a": {"300 K": [0.079, 0.78, 6.8, null], "600 K": [0.074, 0.73, 6.6, null], "900 K": [0.068, 0.67, 6.1, null]}, "c": {"300 K": [0.059, 0.58, 5.2, null], "600 K": [0.056, 0.55, 5.1, null], "900 K": [0.052, 0.51, 4.7, null]}}, "fermi_level_above_the_conduction_band_bottom_eV": {"300 K": [-0.04, 0.03, 0.19, null], "600 K": [-0.15, -0.02, 0.17, null], "900 K": [-0.27, -0.09, 0.15, null]}, "conductivity_mass_in_electron_masses": {"300 K": [0.39, 0.4, 0.45, null], "600 K": [0.42, 0.42, 0.46, null], "900 K": [0.45, 0.45, 0.5, null]}, "seebeck_mass_in_electron_masses": {"300 K": [0.38, 0.38, 0.4, null], "600 K": [0.39, 0.39, 0.41, null], "900 K": [0.41, 0.41, 0.44, null]}, "highest_power_factor_over_relaxation_time_1e10_W_per_m_K2_s": {"300 K": 2.5, "600 K": 8.7, "900 K": 17}, "doping_at_that_power_factor_per_cm3": {"300 K": 2e+19, "600 K": 7e+20, "900 K": 8e+20}, "seebeck_coefficient_at_that_power_factor_microvolt_per_K": {"300 K": -136, "600 K": -57, "900 K": -77}, "with_a_coefficient_of_at_least_100_microvolt_per_K": {"highest_power_factor_over_relaxation_time_1e10_W_per_m_K2_s": {"600 K": 6.8, "900 K": 13}, "doping_at_that_power_factor_per_cm3": {"600 K": 6e+19, "900 K": 3e+20}, "seebeck_coefficient_at_that_power_factor_microvolt_per_K": {"600 K": -135, "900 K": -101}}, "gap_of_these_bands_eV": 3.78}, "ground_state": {"method": "r²SCAN+rVV10", "program": "dft", "energy_above_hull_meV_per_atom": 20, "magnetic_order": "none"}, "notes_on_the_results": {"notes": ["The bands are r²SCAN's, corrected by a fit to HSE06's own levels at 46 k-points. Near the edges the fit misses a point that is left out of it by about 1 meV, on average.", "The bands have a gap of 3.78 eV, against a gap of 3.31 eV in r²SCAN with spin–orbit coupling.", "Within 0.3 eV of their bottom, the conduction bands have minima at Γ (one valley).", "A null Seebeck coefficient at one doping is where the Fermi level would lie over 0.5 eV beyond the gap, which wasn't calculated.", "The highest power factor is sought among the dopings of 10¹⁷ to 10²¹ per cm³ that give the coefficient the carriers' own sign, and leave the Fermi level within 0.5 eV of the gap. At 600 and 900 K it is still rising at one of those limits. At 600 and 900 K its coefficient is under 100 μV/K in size, so the carriers' own conduction of heat would leave a poor thermoelectric."]}, "run_times": {"this_property": ["r²SCAN single point, 2 runs (10 atoms): 13 s (75 k-points) and 13 s (200 k-points) on 4 vCPUs (AMD EPYC).", "r²SCAN single point with band energies, 2 runs (10 atoms, 75 k-points): 13 s (bands at 35 k-points) and 13 s (bands at 10 k-points) on 4 vCPUs (AMD EPYC).", "r²SCAN+SOC single point with band energies, 4 runs (10 atoms, 75 k-points): from 7 s (bands at 6 k-points) to 28 s (bands at 112 k-points) on 16 vCPUs, summing to 60 s.", "Gaussian-process model of a hybrid's correction to the bands, 3 runs: 1 to 2 s each on 4 vCPUs (Intel Xeon), summing to 5 s.", "HSE06+SOC single point with band energies, 2 runs (10 atoms, 3×3×3 k-mesh, light settings): 2.3 min (bands at 22 k-points) and 2.6 min (bands at 18 k-points) on 16 vCPUs.", "BoltzTraP2, band interpolation and Boltzmann transport (10 atoms, 20 bands, 121 irreducible k-points): 8 s on 4 vCPUs (Intel Xeon).", "BoltzTraP2, band interpolation and search for valleys (10 atoms, 20 bands, 121 irreducible k-points): 3 s on 4 vCPUs (Intel Xeon).", "Together these used 99 vCPU-minutes."]}}